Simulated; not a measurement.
{"formula": "EuRh3B", "space_group": "Pm-3m", "property": "magnetic moments under pressure", "method": {"name": "r²SCAN, from cells of slightly less and more volume with the shape and atoms relaxed, at 0 K", "program": "dft", "known_error": "In our tests of r²SCAN on three strongly magnetic metals, the net moment's fall with pressure was within 12% of the measured one in two of them, but three times too small in YFe₂, and in 29 crystals whose d ln m/d ln V was 1 or more, another meta-GGA found no magnetic order in half, and typically differed by a factor of two in the rest."}, "notes": ["The remaining notes are on the crystal's structure and ground state.", "r²SCAN puts Eu's filled 4f levels too high, which narrows the gap of a compound of divalent Eu or closes it, and its volume can be 5% too small. It also binds trivalent Eu too weakly, by about 0.6 eV for each Eu atom beyond its usual error, in our test against measurement.", "r²SCAN can give a metal moments that are too large, or that the real one lacks, and can choose the wrong order."], "caution": "Some of these results are doubtful; see the notes after them.", "structure": {"cell": {"a": 4.218}, "sites": [["Eu", "1a", 0, 0, 0], ["Rh", "3c", 0, 0.5, 0.5], ["B", "1b", 0.5, 0.5, 0.5]], "relaxed_in": "r²SCAN", "starting_structure": "a measured one from the Crystallography Open Database"}, "values": {"log_moment_slope_with_log_volume": 0.57, "hydrostatic_bulk_modulus_GPa": 171}, "ground_state": {"method": "r²SCAN", "program": "dft", "energy_above_hull_meV_per_atom": 29, "magnetic_order": "ferromagnetic"}, "notes_on_the_results": {"notes": ["With 2% less and more volume (steps of 0.02 in ln V), and the shape and atoms relaxed, in the same magnetic order, the pressure changes by +3.58 and −3.26 GPa, which is a bulk modulus of 171 GPa.", "The integral of the spin density's size, which is 1.63 μB per atom, changes by −1.20% when squeezed and by +1.09% when stretched, so d ln m/d ln V is 0.57. The net moment changes by +0.048 and −0.041 μB per formula unit.", "Its elastic constants didn't settle whether the structure is mechanically stable, and these results are for it with its symmetry kept."]}, "run_times": {"this_property": ["r²SCAN relaxation in a fixed cell, 3 runs (5 atoms, 1,372 k-points, spin-polarised, 1 step): 11 to 18 s each on 16 vCPUs (AMD EPYC), summing to 41 s."]}}